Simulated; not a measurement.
{"material": "amorphous SiO₂/largely crystalline HfO₂ with an oxide layer of 75% Zr and 25% B", "family": "dipole layers between amorphous silica and largely crystalline hafnia", "design": {"dopant": "B", "codopant": "Zr", "share": 75}, "added_cations_1e14_per_cm2": {"B": 1.81, "Zr": 5.44}, "method": "Learned potentials made this structure. NEP89 quenched the two films, and PET-MAD relaxed them, and then, with every mass set to 25 u, melted the middle of the stack at 5000 K, held it at 3200 K for 4.5 ps, cooled it to 1400 K in 9 ps and then to 100 K, and relaxed it. r²SCAN at 500 eV (PAW, Γ point, dipole correction) then relaxed it for up to 12 steps, towards 0.12 eV/Å. Atoms tagged 0 stayed where the potentials put them, and those tagged 2 moved as one body. The undoped stacks' and crystalline oxides' values were calculated beforehand in the DFT code, with the same PAW files. A threshold shift is the vacuum step of a blank, which is the same stack with a layer of HfO₂, less this stack's.", "check_against_measurements": "This method missed its check: for six elements, differences between mean shifts were 0.32 V off, where 0.25 was allowed and predicting no change gives 0.44. That supports a large change's direction, and not its size. The other quantities are unchecked. No measured shift was compared for B. No measured shift was compared for Zr.", "limits": "There is no silicon channel, gate metal or fixed charge, and the layer was put at the interface by hand. The potentials have no explicit long-range electrostatics. PET-MAD's energies favour large dipoles more than r²SCAN's do, so it probably exaggerates differences between layers. The slab's free faces can set its gap. The melt's height is fixed by an assumed volume for each oxide, which the added thickness mostly repeats.", "note": "This is one small glass. Its step scatters from glass to glass by 0.6 to 1.2 V, depending on the layer, so only the mean of many is a prediction. A state's shares are as the DFT code divides it among the atoms, and another division would give other shares.", "zero_of_the_shifts": "The blank only adds HfO₂ to HfO₂, which should shift nothing, yet its vacuum step lies 0.26 ± 0.05 V from that of the stack with no layer, for an unknown cause. So the zero of these shifts is unsure by about that much, and those from the blank were mostly more negative than the measured ones. This layer's mean shift is negative from the blank and positive from the stack with no layer, so the calculation doesn't show which way it moves a threshold.", "threshold_shift_of_all_cells_V": {"mean": -0.106, "standard_error": 0.074, "cells": 128, "mean_from_the_stack_with_no_layer": 0.158}, "r2SCAN": {"vacuum_step_hafnia_less_silica_eV": 0.504, "slab_gap_eV": 3.544, "highest_filled_state_shares": {"Si": 0.0, "O": 0.94, "Hf": 0.06, "Zr": 0.0, "B": 0.0}, "lowest_empty_state_shares": {"Si": 0.02, "O": 0.35, "Hf": 0.06, "Zr": 0.57, "B": 0.0}, "threshold_shift_V": -0.9, "largest_force_left_eV_per_angstrom": 0.102, "dopants": {"B": {"effective_coordination_number": 2.96, "oxygen_bond_angstrom": 1.374, "share_of_its_oxygens_on_Si": 0.17, "share_of_its_oxygens_on_Hf": 0.33}, "Zr": {"effective_coordination_number": 5.6, "oxygen_bond_angstrom": 2.11, "share_of_its_oxygens_on_Si": 0.44, "share_of_its_oxygens_on_Hf": 0.52}}, "Si_O_Si_bridges": 40, "oxygens_on_one_Si": 16, "O_O_bonds": 0}, "structure_from_the_learned_potentials": {"cell_angstrom": [10.5, 10.5, 30.0], "elements": "Si O O Si Si Si Si O O Si Si O Si O O O O O O Si O O Si O O O O Si O Si O Si O O O O O O Si O O O Si O Si O Si Si O Si O Si Si O O Si O O O O O O O Si O Si O O O O O O O O O O Hf O O O O O O Hf Hf O Hf Hf Hf Hf O Hf O O Hf Hf Hf O O O O O O Hf Hf O O O O O O O Hf O O Hf O O O O O Hf O Hf O O O O O O O Hf O Hf O Hf Hf O O O Hf O Hf Hf O O O O O Zr O O O O O O Zr Zr O Zr Zr O O B O B Zr", "tags": "11100111110010101000110110011010100010101011100001110010100110110111010111121121121111111211121121112122112111212211122121112212122112112111221111111111111111111111111", "positions_angstrom": [[10.177, 9.815, 13.713], [4.601, 4.559, 11.04], [3.21, 4.312, 13.491], [3.596, 3.694, 6.663], [5.059, 10.08, 8.483], [7.89, 2.45, 11.981], [4.508, 0.834, 17.003], [1.213, 9.952, 14.194], [9.145, 0.382, 14.285], [2.435, 6.917, 11.632], [6.963, 6.134, 8.25], [6.933, 4.547, 8.541], [9.089, 10.209, 10.981], [4.485, 0.013, 5.273], [5.634, 5.446, 13.549], [4.47, 0.942, 7.787], [8.154, 0.947, 11.459], [0.477, 1.61, 7.93], [4.698, 9.013, 7.335], [1.615, 8.083, 7.122], [0.925, 2.153, 11.782], [10.277, 5.829, 9.399], [4.222, 6.594, 6.616], [3.798, 6.613, 12.491], [7.988, 3.515, 10.76], [10.227, 4.294, 7.272], [6.672, 10.283, 8.65], [3.509, 9.482, 11.115], [2.405, 0.141, 11.193], [5.058, 1.201, 6.27], [0.173, 4.6, 11.719], [3.952, 9.093, 5.871], [9.993, 0.102, 9.73], [4.401, 7.62, 5.335], [2.312, 8.982, 5.913], [0.42, 6.954, 7.049], [4.072, 3.87, 16.654], [8.428, 6.353, 7.548], [4.339, 3.423, 9.837], [5.656, 6.439, 7.358], [1.231, 7.11, 12.658], [4.059, 3.789, 8.211], [2.469, 1.656, 11.72], [3.257, 2.476, 10.58], [7.17, 3.23, 9.399], [4.502, 2.638, 5.819], [7.608, 0.792, 7.751], [0.862, 3.185, 7.747], [8.03, 2.126, 8.622], [7.491, 7.55, 11.058], [2.706, 8.166, 10.679], [0.842, 4.916, 10.203], [9.959, 5.845, 7.788], [2.048, 3.235, 6.647], [8.203, 8.929, 10.618], [10.395, 0.1, 8.184], [6.884, 6.92, 9.678], [1.39, 3.783, 9.174], [3.802, 5.15, 6.015], [4.574, 9.778, 9.966], [4.104, 9.312, 12.63], [8.996, 0.065, 7.321], [4.198, 8.735, 15.213], [4.372, 5.027, 12.607], [0.916, 9.347, 7.923], [0.159, 3.232, 12.672], [5.729, 2.596, 9.759], [6.413, 7.873, 12.215], [6.688, 1.162, 6.434], [2.175, 5.698, 10.616], [2.917, 7.122, 7.531], [9.103, 2.91, 12.973], [3.853, 10.144, 20.562], [1.52, 3.444, 20.053], [7.672, 7.342, 17.249], [6.844, 0.225, 24.727], [8.139, 4.282, 19.124], [1.487, 7.99, 20.684], [8.774, 6.001, 23.087], [8.961, 9.751, 16.848], [1.981, 8.695, 18.265], [10.038, 3.961, 22.346], [6.811, 8.916, 15.27], [4.922, 3.272, 18.804], [9.944, 6.521, 13.157], [9.901, 5.104, 19.887], [9.551, 0.741, 18.214], [5.624, 6.153, 20.214], [0.203, 2.34, 21.274], [5.372, 5.801, 23.597], [9.254, 7.554, 20.947], [5.713, 2.326, 21.725], [7.508, 6.167, 19.43], [3.684, 9.393, 23.555], [5.82, 10.102, 19.999], [10.415, 5.922, 21.755], [7.711, 7.579, 22.381], [4.029, 2.493, 20.6], [9.625, 5.833, 14.986], [9.298, 9.892, 19.782], [6.756, 4.803, 24.571], [8.917, 1.881, 16.604], [0.476, 7.502, 22.851], [5.604, 9.844, 23.537], [2.826, 7.177, 19.537], [6.699, 8.301, 20.694], [7.518, 2.668, 22.638], [6.482, 5.97, 21.975], [6.508, 4.098, 17.731], [4.02, 7.12, 21.292], [2.096, 2.464, 22.472], [1.805, 5.977, 18.38], [2.848, 0.536, 22.3], [6.17, 7.872, 23.707], [3.994, 4.937, 19.706], [8.319, 8.109, 19.118], [0.928, 0.75, 17.898], [6.49, 0.257, 21.92], [4.73, 4.088, 22.574], [6.802, 9.386, 18.395], [3.618, 6.533, 24.099], [2.986, 3.998, 21.524], [4.783, 7.354, 18.653], [9.592, 3.624, 15.695], [8.653, 9.259, 22.998], [9.997, 0.793, 22.442], [3.462, 1.064, 15.746], [9.009, 2.388, 24.677], [6.03, 1.212, 16.775], [1.945, 5.627, 22.065], [4.564, 1.279, 23.124], [2.459, 0.113, 18.958], [8.581, 6.584, 11.785], [8.286, 0.917, 23.558], [1.238, 3.537, 16.586], [10.358, 9.258, 21.669], [8.41, 4.044, 23.772], [9.394, 2.415, 19.576], [1.411, 0.661, 20.578], [6.119, 1.541, 19.7], [2.568, 7.66, 22.855], [1.563, 9.591, 22.603], [0.787, 4.37, 18.423], [5.695, 8.22, 16.985], [5.102, 2.921, 14.583], [9.403, 4.495, 17.485], [6.208, 0.843, 14.12], [3.698, 1.666, 18.188], [7.708, 3.906, 15.198], [3.141, 10.17, 14.247], [10.16, 9.806, 12.111], [10.156, 7.756, 18.177], [0.702, 3.434, 14.172], [5.568, 6.564, 15.764], [6.363, 3.981, 20.258], [6.463, 2.685, 12.676], [5.404, 7.623, 13.888], [9.29, 7.734, 16.143], [9.582, 8.303, 14.101], [5.926, 4.502, 15.703], [2.882, 3.152, 15.153], [0.841, 8.008, 16.255], [3.031, 1.589, 13.255], [0.88, 8.127, 17.585], [4.36, 9.871, 17.719], [5.908, 2.118, 13.807], [7.578, 0.339, 15.565]]}, "structure_after_r2SCAN": {"cell_angstrom": [10.5, 10.5, 30.0], "elements": "Si O O Si Si Si Si O O Si Si O Si O O O O O O Si O O Si O O O O Si O Si O Si O O O O O O Si O O O Si O Si O Si Si O Si O Si Si O O Si O O O O O O O Si O Si O O O O O O O O O O Hf O O O O O O Hf Hf O Hf Hf Hf Hf O Hf O O Hf Hf Hf O O O O O O Hf Hf O O O O O O O Hf O O Hf O O O O O Hf O Hf O O O O O O O Hf O Hf O Hf Hf O O O Hf O Hf Hf O O O O O Zr O O O O O O Zr Zr O Zr Zr O O B O B Zr", "tags": "11100111110010101000110110011010100010101011100001110010100110110111010111121121121111111211121121112122112111212211122121112212122112112111221111111111111111111111111", "positions_angstrom": [[10.099, 9.693, 13.66], [4.59, 4.512, 10.966], [3.173, 4.198, 13.384], [3.596, 3.694, 6.663], [5.059, 10.08, 8.483], [7.881, 2.387, 11.936], [4.484, 0.614, 16.874], [1.086, 9.857, 14.243], [9.028, 0.266, 14.141], [2.442, 6.885, 11.574], [6.963, 6.134, 8.25], [6.933, 4.547, 8.541], [9.097, 10.165, 10.95], [4.485, 0.013, 5.273], [5.625, 5.311, 13.442], [4.47, 0.942, 7.787], [8.162, 0.905, 11.39], [0.477, 1.61, 7.93], [4.698, 9.013, 7.335], [1.615, 8.083, 7.122], [0.89, 2.134, 11.617], [10.281, 5.836, 9.394], [4.222, 6.594, 6.616], [3.786, 6.534, 12.435], [7.975, 3.498, 10.754], [10.227, 4.294, 7.272], [6.672, 10.283, 8.65], [3.434, 9.434, 11.016], [2.31, 0.077, 11.013], [5.058, 1.201, 6.27], [0.147, 4.576, 11.69], [3.952, 9.093, 5.871], [10.006, 0.09, 9.719], [4.401, 7.62, 5.335], [2.312, 8.982, 5.913], [0.42, 6.954, 7.049], [4.052, 3.634, 16.542], [8.428, 6.353, 7.548], [4.336, 3.364, 9.806], [5.656, 6.439, 7.358], [1.225, 7.116, 12.575], [4.059, 3.789, 8.211], [2.412, 1.562, 11.621], [3.274, 2.39, 10.539], [7.16, 3.225, 9.39], [4.502, 2.638, 5.819], [7.608, 0.792, 7.751], [0.862, 3.185, 7.747], [8.03, 2.126, 8.622], [7.468, 7.54, 11.02], [2.702, 8.086, 10.552], [0.837, 4.908, 10.184], [9.959, 5.845, 7.788], [2.048, 3.235, 6.647], [8.201, 8.901, 10.568], [10.395, 0.1, 8.184], [6.838, 6.933, 9.648], [1.39, 3.783, 9.174], [3.802, 5.15, 6.015], [4.572, 9.765, 9.953], [3.98, 9.24, 12.529], [8.996, 0.065, 7.321], [4.089, 8.515, 15.086], [4.338, 4.934, 12.535], [0.916, 9.347, 7.923], [0.154, 3.163, 12.583], [5.733, 2.553, 9.719], [6.385, 7.846, 12.163], [6.688, 1.162, 6.434], [2.184, 5.638, 10.598], [2.917, 7.122, 7.531], [9.107, 2.836, 12.927], [3.877, 9.853, 20.388], [1.549, 3.162, 19.892], [7.684, 7.097, 17.075], [6.877, -0.076, 24.544], [8.138, 4.005, 18.937], [1.518, 7.67, 20.492], [8.807, 5.701, 22.904], [8.971, 9.489, 16.623], [2.042, 8.336, 18.072], [10.071, 3.66, 22.162], [6.691, 8.735, 15.137], [4.916, 2.999, 18.629], [9.945, 6.402, 13.012], [9.892, 4.789, 19.716], [9.584, 0.434, 18.033], [5.664, 5.874, 20.045], [0.24, 2.038, 21.101], [5.404, 5.501, 23.413], [9.286, 7.25, 20.764], [5.746, 2.037, 21.545], [7.536, 5.883, 19.237], [3.717, 9.092, 23.372], [5.838, 9.813, 19.834], [10.442, 5.621, 21.579], [7.743, 7.279, 22.198], [4.065, 2.227, 20.42], [9.547, 5.632, 14.768], [9.332, 9.601, 19.607], [6.789, 4.502, 24.387], [8.88, 1.628, 16.484], [0.509, 7.202, 22.668], [5.637, 9.543, 23.353], [2.843, 6.802, 19.379], [6.73, 7.999, 20.506], [7.551, 2.367, 22.454], [6.523, 5.667, 21.789], [6.479, 3.89, 17.571], [4.062, 6.828, 21.132], [2.129, 2.164, 22.288], [1.78, 5.639, 18.206], [2.881, 0.236, 22.116], [6.202, 7.571, 23.524], [4.007, 4.686, 19.534], [8.353, 7.822, 18.952], [0.953, 0.379, 17.702], [6.522, -0.044, 21.736], [4.763, 3.788, 22.39], [6.852, 9.147, 18.223], [3.65, 6.232, 23.916], [3.015, 3.696, 21.365], [4.792, 7.117, 18.522], [9.518, 3.347, 15.524], [8.685, 8.958, 22.815], [10.029, 0.492, 22.259], [3.447, 0.853, 15.622], [9.041, 2.088, 24.493], [5.992, 1.059, 16.673], [1.977, 5.327, 21.881], [4.597, 0.978, 22.94], [2.47, -0.229, 18.788], [8.56, 6.543, 11.684], [8.319, 0.617, 23.374], [1.23, 3.181, 16.454], [10.386, 8.956, 21.51], [8.443, 3.744, 23.589], [9.469, 2.123, 19.358], [1.45, 0.374, 20.395], [6.141, 1.24, 19.534], [2.6, 7.36, 22.671], [1.595, 9.291, 22.42], [0.766, 4.034, 18.266], [5.695, 7.978, 16.886], [5.026, 2.737, 14.447], [9.393, 4.244, 17.286], [6.166, 0.679, 14.011], [3.657, 1.399, 18.062], [7.63, 3.614, 15.078], [3.029, 9.958, 14.192], [10.178, 9.737, 12.059], [10.189, 7.481, 18.003], [0.723, 3.295, 14.068], [5.532, 6.357, 15.664], [6.383, 3.691, 20.071], [6.439, 2.552, 12.596], [5.386, 7.483, 13.828], [9.336, 7.456, 15.999], [9.536, 8.164, 13.995], [5.873, 4.303, 15.592], [2.835, 2.945, 15.016], [0.896, 7.599, 16.073], [2.907, 1.427, 13.168], [0.942, 7.769, 17.404], [4.385, 9.634, 17.565], [5.861, 1.95, 13.699], [7.511, 0.139, 15.459]]}, "run_times": ["melt and quench of 2 cells with the learned potential PET-MAD, 64 runs (167 atoms): 2,121 to 6,222 s each on 4 vCPUs (AMD EPYC, Intel Xeon).", "r²SCAN relaxation, 128 runs (167 atoms): 126 to 1,137 s each on 16 vCPUs (AMD EPYC, Intel Xeon).", "HSE06 single point, 4 runs (167 atoms): 639 to 1,405 s each on 16 vCPUs (AMD EPYC, Intel Xeon)."]}